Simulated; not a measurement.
{"formula": "C8H18MnN16O6", "space_group": "P-1", "property": "magnetic ground state among collinear orders", "method": {"name": "r²SCAN+rVV10", "program": "dft", "known_error": "On insulators without a U in our tests, it told rightly whether a magnet has a net moment or is an antiferromagnet in 124 of 135, missed measured ordered moments by 0.4 μB on average, and gave an order to 9 of 22 that really have none. Its competing phases and elements may have used any of our builds. Put on one zero, their energies agreed within 0.13 meV per atom in nine of ten, but about one magnetic run in fifty ended in another state."}, "notes": ["The moments are spins alone, and a site's is that within a sphere whose radius is about 0.4 of its atom's shortest bond.", "Without a U, the gap in r²SCAN+rVV10 of a compound with moments on an open d shell can be several times too narrow."], "caution": "Some of these results are doubtful; see the notes after them.", "structure": {"cell": {"a": 6.159, "b": 6.675, "c": 12.06, "alpha": 84.2, "beta": 89.96, "gamma": 66.97}, "sites": [["Mn", "1a", 0, 0, 0], ["C", "2i", 0.281, 0.189, 0.6988], ["C", "2i", 0.3907, 0.7367, 0.5571], ["C", "2i", 0.432, 0.2476, 0.5165], ["C", "2i", 0.4625, 0.2058, 0.628], ["O", "2i", 0.0245, 0.7168, 0.9176], ["O", "2i", 0.3525, 0.3903, 0.1187], ["O", "2i", 0.373, 0.8023, 0.045], ["N", "2i", 0.0428, 0.8209, 0.244], ["N", "2i", 0.0642, 0.728, 0.6221], ["N", "2i", 0.0637, 0.2115, 0.6649], ["N", "2i", 0.1032, 0.1384, 0.8425], ["N", "2i", 0.1722, 0.7541, 0.5293], ["N", "2i", 0.2127, 0.6957, 0.7045], ["N", "2i", 0.3082, 0.1434, 0.8098], ["N", "2i", 0.4168, 0.6997, 0.6682], ["H", "2i", 0.0988, 0.7018, 0.8451], ["H", "2i", 0.107, 0.3303, 0.0899], ["H", "2i", 0.0826, 0.7697, 0.4504], ["H", "2i", 0.2673, 0.2718, 0.4738], ["H", "2i", 0.334, 0.5422, 0.0997], ["H", "2i", 0.4083, 0.3531, 0.1972], ["H", "2i", 0.3725, 0.8196, 0.3288], ["H", "2i", 0.4754, 0.8358, 0.0972], ["H", "2i", 0.4707, 0.744, 0.9813]], "relaxed_in": "r²SCAN+rVV10", "starting_structure": "a measured one from the Crystallography Open Database"}, "values": {"magnetic_order": "ferromagnetic", "kind_of_order_is_decided_in_this_method": false, "net_moment_μB_per_formula_unit": 5.0, "magnetisation_T": 0.13, "site_moments_μB": {"Mn": 4.25}, "list_of_orders": [{"order": "spins opposed in all of the Mn–Mn pairs at 6.16 Å, none at 6.67 Å and none at 12.06 Å", "energy_meV_per_magnetic_atom": -0.1}, {"order": "spins opposed in all of the Mn–Mn pairs at 6.16 Å, none at 6.67 Å and all at 12.06 Å", "energy_meV_per_magnetic_atom": -0.1}, {"order": "spins opposed in all of the Mn–Mn pairs at 6.16 Å, all at 6.67 Å and none at 12.06 Å", "energy_meV_per_magnetic_atom": -0.1}, {"order": "spins opposed in all of the Mn–Mn pairs at 6.16 Å, all at 6.67 Å and all at 12.06 Å", "energy_meV_per_magnetic_atom": -0.1}, {"order": "parallel spins", "energy_meV_per_magnetic_atom": 0}]}, "ground_state": {"method": "r²SCAN+rVV10", "program": "dft", "energy_above_hull_meV_per_atom": 234}, "notes_on_the_results": {"notes": ["By their coarse meshes of k-points, the list's energies can be several meV off.", "The lowest orders that were compared lie within 1 meV per magnetic atom of each other, so in this method the crystal would order only below about 10 K, if at all, unless other pairs of spins couple more strongly.", "Its volume ends 6% smaller than in the measured structure from which it began. The calculation leaves out thermal and zero-point expansion.", "The magnetic order is undecided, since the lowest states are too close to rank with confidence. One of them has opposed spins and no net moment, and the values are for another.", "No state is clearly lower than this one, of those found from eight collinear starts. The list's distances and energies, per Mn, are from rougher runs with fewer k-points, on the structure relaxed from parallel spins. With the full k-points, and relaxed only where that promised a gain, the best other state lies 0.1 meV per Mn lower. That is so slight that parallel spins are shown by convention. The list leaves out further states, from 0.0 up.", "Holding a net 1 μB per Mn in place of 5 costs 1.9 eV with no atom moved, so that wasn't relaxed. Holding a net 3 μB per Mn in place of 5 costs 1.7 eV with no atom moved, so that wasn't relaxed."]}}